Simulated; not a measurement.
{"formula": "Ba2Mg3Ga", "space_group": "R-3m", "property": "plasma frequency and Fermi velocity", "method": {"name": "r²SCAN", "program": "The DFT code and BoltzTraP2 26.3.1", "known_error": "In our tests on 28 metals, its plasma frequencies missed the measured ones by 13% in the median and were mostly too high, most of all in the magnets Fe and FeSn, at 1.7 and 2.6 times the measured."}, "notes": ["BoltzTraP2 interpolated the bands from 891 irreducible k-points. The sums over the Fermi surface are at 300 K, without spin–orbit coupling. The plasma frequency is Drude's, unscreened. All electrons are taken to have one mean free path λ, which isn't calculated. Correlations that make electrons heavier are left out."], "structure": {"cell": {"a": 6.362, "c": 15.946}, "sites": [["Ba", "6c", 0, 0, 0.3707], ["Mg", "9d", 0.5, 0, 0.5], ["Ga", "3a", 0, 0, 0]], "relaxed_in": "r²SCAN", "starting_structure": "a calculated one from the Alexandria database"}, "values": {"plasma_frequency_eV": 3.34, "rms_fermi_velocity_1e5_m_per_s": 4.04, "resistivity_times_mean_free_path_1e-16_ohm_m2": 19.3, "lowest_plasma_frequency_eV": 3.19, "highest_plasma_frequency_eV": 3.63, "resistivity_times_mean_free_path_along_best_axis_1e-16_ohm_m2": 16.4, "resistivity_times_mean_free_path_along_worst_axis_1e-16_ohm_m2": 21.2}, "ground_state": {"method": "r²SCAN", "program": "dft", "energy_above_hull_meV_per_atom": 66, "magnetic_order": "none"}, "notes_on_the_results": {"notes": ["The plasma frequency is 3.19 eV in the ab plane and 3.63 along c, with a root mean square of 3.34. On their own k-mesh, these sums have 0.81 states per eV and atom at the Fermi level.", "The resistivity times λ is 21.2 × 10⁻¹⁶ Ω m² in the ab plane and 16.4 along c, with a harmonic mean of 19.3."]}, "run_times": {"this_property": ["r²SCAN single point with band energies, 2 runs (6 atoms, 6×6×6 k-mesh): 12 s (bands at 49 k-points) and 14 s (bands at 146 k-points) on 4 vCPUs (AMD EPYC).", "r²SCAN single point with band energies, 5 runs (6 atoms, 6×6×6 k-mesh): from 8 s (bands at 344 k-points) to 14 s (bands at 891 k-points) on 16 vCPUs (AMD EPYC), summing to 49 s.", "BoltzTraP2, band interpolation and Boltzmann transport, 4 runs (6 atoms, 6 bands): from 4 s (49 irreducible k-points) to 10 s (891 irreducible k-points) on 4 vCPUs (AMD EPYC), summing to 24 s.", "Together these used 16 vCPU-minutes."]}}